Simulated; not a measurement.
{"formula": "NiPtS4", "space_group": "P2/m", "property": "relaxed structure and formation energy", "method": {"name": "r²SCAN+rVV10", "program": "dft", "known_error": "On layered crystals in our tests, it missed measured formation enthalpies by 0.08 eV per atom and volumes by 1.9% on average. Its competing phases and elements may have used any of our builds. Put on one zero, their energies agreed within 0.13 meV per atom in nine of ten, but about one magnetic run in fifty ended in another state."}, "notes": ["A learned potential took the relaxation's first steps, and DFT finished it. No distortion of lower symmetry was looked for, except any that an order of spins or orbitals brings, so the crystal may be unstable against one.", "The values with spin–orbit coupling rest on a further run, with no atom moved. All the others leave it out.", "The hull is built from a list of measured and predicted phases of these elements, in the same method. Most of those were relaxed by a learned potential and then loosely by DFT, which in a few left the potential's cell as it was.", "In our tests the cohesive energies of 22 transition metals missed by 0.4 eV per atom on average, and a compound carries its elements' errors in proportion.", "A label such as S1 counts that element's sites, in the structure's order.", "The formation energy is relative to ferromagnetic fcc Ni, fcc Pt and orthorhombic S₈.", "Our list of phases has no other structure of this formula, so none was compared."], "caution": "Some of these results are doubtful; see the notes after them.", "values": {"formation_energy_eV_per_atom": -0.367, "energy_above_hull_meV_per_atom": 84, "cohesive_energy_eV_per_atom": 4.26, "band_gap_eV": 0.0, "states_at_fermi_level_per_eV_per_atom": 0.03, "unenhanced_sommerfeld_coefficient_mJ_per_K2_per_mol_of_atoms": 0.07, "density_g_per_cm3": 5.69, "volume_Å3_per_atom": 18.57, "magnetic_order": "none", "formation_energy_with_spin_orbit_eV_per_atom": -0.37, "band_gap_with_spin_orbit_eV": 0.0, "states_at_fermi_level_with_spin_orbit_per_eV_per_atom": 0.03, "dimensions_of_bonding": 2, "is_polar": false, "nearest_neighbours_Å": {"Ni–S": 2.27, "Pt–S": 2.37}, "neighbours": {"Ni": "6 S (2 at 2.27 and 4 at 2.28 Å) [NiS₆ octahedron, angles 82 to 98°]", "Pt": "6 S at 2.37 Å [PtS₆ octahedron, angles 83 to 97°]", "S1": "1 Ni at 2.27 Å and 2 Pt at 2.37 Å", "S2": "2 Ni at 2.28 Å and 1 Pt at 2.37 Å"}, "shortest_distances_of_other_pairs_Å": {"Ni–Pt": 3.42, "Ni–Ni": 3.43, "Pt–Pt": 3.43}, "lowest_mixture_of_other_formulas": [{"formula": "NiS2", "space_group": "Pa-3", "share_of_atoms": 0.5, "formation_energy_eV_per_atom": -0.46, "structure_is_from": "the Materials Project"}, {"formula": "PtS2", "space_group": "P-3m1", "share_of_atoms": 0.5, "formation_energy_eV_per_atom": -0.444, "structure_is_from": "the Materials Project"}], "energy_above_that_mixture_meV_per_atom": 84}, "structure": {"cell": {"a": 5.929, "b": 3.426, "c": 5.8, "beta": 108.96}, "sites": [["Ni", "1a", 0, 0, 0], ["Pt", "1e", 0.5, 0.5, 0], ["S", "2m", 0.2484, 0, 0.7742], ["S", "2n", 0.2226, 0.5, 0.2168]], "relaxed_in": "r²SCAN+rVV10", "before_relaxation": {"source": "a calculated one from the Alexandria database", "space_group": "P2/m", "cell": {"a": 6.012, "b": 3.475, "c": 6.427, "beta": 107.01}, "sites": [["Ni", "1a", 0, 0, 0], ["Pt", "1e", 0.5, 0.5, 0], ["S", "2m", 0.2573, 0, 0.8005], ["S", "2n", 0.2128, 0.5, 0.1902]]}}, "notes_on_the_results": {"notes": ["The states at the Fermi level are averaged over about 0.1 eV. Its bands overlap so little that this average may be what gives it most of them, so they and the Sommerfeld coefficient are only rough.", "Through its 6 S, Ni shares edges with 2 Ni and 4 Pt. Through its 6 S, Pt shares edges with 4 Ni and 2 Pt.", "The strongest bonds, judged by their lengths, form layers, and the shortest contact between those is S–S at 3.56 Å.", "No lower state came from starting with parallel or opposed spins.", "Any gap is under 0.05 eV, as the valence and conduction bands touch or nearly do.", "With spin–orbit coupling it has no gap, as the valence and conduction bands touch. Without it there is none, as they touch.", "Its bands, in r²SCAN+rVV10, touch or overlap only slightly, and that functional can close a real gap."]}, "run_times": {"relaxation_and_ground_state": ["The learned potential PET-OMat, first guess at the structure, which DFT may not use (6 atoms): 8 s on 4 vCPUs (AMD EPYC).", "r²SCAN+rVV10 single point, 7 runs (6 atoms): from 8 s (80 k-points, spin-polarised) to 15 s (294 k-points, spin-polarised, light settings) on 4 vCPUs (AMD EPYC), summing to 72 s.", "r²SCAN+rVV10 single point, 5 runs (12 atoms, spin-polarised, light settings): from 9 s to 10 s (both of those: 144 k-points) on 16 vCPUs (AMD EPYC), summing to 47 s.", "r²SCAN+rVV10 relaxation, 3 runs (6 atoms): from 9 s (144 k-points, 9 steps) to 17 s (864 k-points, 6 steps) on 16 vCPUs (AMD EPYC), summing to 38 s.", "r²SCAN+rVV10 single point with band energies, 2 runs (6 atoms, 384 k-points): 11 s (bands at 516 k-points) and 20 s (bands at 1,771 k-points) on 16 vCPUs (AMD EPYC).", "r²SCAN+rVV10 single point with band energies (6 atoms, 384 k-points, bands at 20 k-points): 11 s on 4 vCPUs (AMD EPYC).", "r²SCAN+rVV10 single point with density of states (6 atoms, 180 k-points, 1,440-point k-mesh for the density of states): 9 s on 16 vCPUs (AMD EPYC).", "r²SCAN+rVV10+SOC single point with density of states (6 atoms, 180 k-points, 1,440-point k-mesh for the density of states): 51 s on 16 vCPUs (AMD EPYC).", "r²SCAN+rVV10+SOC single point with band energies (6 atoms, 180 k-points, bands at 14 k-points): 7 s on 16 vCPUs (AMD EPYC).", "Together these used 55 vCPU-minutes."]}}